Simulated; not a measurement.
{"material": "WSTe on HfSeS", "family": "stacked monolayers of transition-metal dichalcogenides", "design": {"first": "HfSeS", "second": "WSTe"}, "what": "The band offsets of one monolayer on another. The barrier for an electron is the second sheet's conduction edge less the first's, and for a hole the first's valence edge less the second's. Where a sheet's two faces are of different elements, the one named last faces the other sheet. A polar sheet's free structure may be given either way up. No sheet's stability was tested. Structures are Cartesian, in Å.", "method": "Each free sheet is relaxed in r²SCAN+rVV10 within its structure type, after a rough relaxation in PBEsol. Its band edges against the vacuum are HSE06's, with r²SCAN's shift by spin–orbit coupling. A slightly strained common cell, relaxed in r²SCAN+rVV10, adds the dipole that joining makes. It stands for a twisted or incommensurate stack, on which the spacing and binding depend. The sheets' mixing of states and screening of each other are left out, as are excitons, and an alloy is one ordered cell. All is in VASP, without spin polarisation.", "check_against_measurements": {"summary": "Five measured barriers for electrons, all between dichalcogenides of Mo, W or Pt, were missed by 0.07 eV on average, and the difference between two that share a sheet by 0.13 eV, against 0.29 for predicting no change. Three are differences of excitons' energies that neglect their binding, so are probably too small (Baranowski 2017, Catanzaro 2023, Zhao 2024), one is converted from a valence offset (Li 2021, with Goryca 2019's gaps), and the only one from tunnelling spectra was missed by 0.26 eV (Zhang 2025). No polar sheet, no sheet of Zr, Hf or Pd, and no gap or binding energy was checked.", "properties": {"barrier for electrons": {"bar": "missed, with only five measured junctions and four independent changes, where it asks for six of each (their error in a change was 0.13 eV, against 0.29 for predicting none)", "least_change_taken_as_resolved": "0.3 eV"}}, "failed": {"barrier for holes": "an error in a change of 1.12 eV, against a bar of 0.35 and 1.07 for predicting no change, mostly through three doubtful measurements among nine"}}, "caution": "Some of these results are doubtful; see the notes after them.", "first": {"name": "HfSeS", "formula": "HfSeS", "structure_type": "octahedra, like CdI₂", "edges_against_the_facing_vacuum_eV": {"r2SCAN": {"valence": -6.076, "conduction": -4.917}, "HSE06": {"valence": -6.325, "conduction": -4.769}, "HSE06_with_spin_orbit_shift": {"valence": -6.178, "conduction": -4.767}}, "edges_in_this_cell's_zone": ["Γ", "M"], "gap_eV": 1.411, "least_direct_gap_eV": 2.289, "vacuum_rise_from_far_to_facing_side_eV": -0.069, "before_relaxing": {"symbols": ["S", "Hf", "Se"], "cell": [[3.6465, 0.0, 0.0], [-1.82325, 3.157962, 0.0], [0.0, 0.0, 17.129279]], "positions": [[-0.0, 2.105308, 7.0], [0.0, 0.0, 8.438812], [1.82325, 1.052654, 10.129279]]}, "relaxed": {"symbols": ["S", "Hf", "Se"], "cell": [[3.689182, 0.0, 0.0], [-1.844591, 3.194925, 0.0], [0.0, 0.0, 16.992775]], "positions": [[-0.0, 2.12995, 7.0], [-0.0, 0.0, 8.385896], [1.844591, 1.064975, 9.992775]]}}, "second": {"name": "WSTe", "formula": "WTeS", "structure_type": "trigonal prisms, like MoS₂", "edges_against_the_facing_vacuum_eV": {"r2SCAN": {"valence": -4.419, "conduction": -3.064}, "HSE06": {"valence": -4.64, "conduction": -2.903}, "HSE06_with_spin_orbit_shift": {"valence": -4.597, "conduction": -2.948}}, "edges_in_this_cell's_zone": ["0.06 Å⁻¹ from Γ", "K"], "gap_eV": 1.649, "least_direct_gap_eV": 1.746, "vacuum_rise_from_far_to_facing_side_eV": -1.481, "before_relaxing": {"symbols": ["S", "W", "Te"], "cell": [[3.1702, 0.0, 0.0], [-1.5851, 2.745474, 0.0], [0.0, 0.0, 17.635568]], "positions": [[0.0, 1.830316, 7.0], [0.0, 0.0, 8.583144], [0.0, 1.830316, 10.635568]]}, "relaxed": {"symbols": ["S", "W", "Te"], "cell": [[3.349885, 0.0, 0.0], [-1.674943, 2.901086, 0.0], [0.0, 0.0, 17.371237]], "positions": [[-0.0, 1.934057, 7.0], [-0.0, 0.0, 8.476005], [-0.0, 1.934057, 10.371237]]}}, "alignment": "type II or III, which this method doesn't settle. In the free sheets the conduction edge of HfSeS is 0.17 eV below the valence edge of WSTe, and with the dipole it is 0.14 eV above", "barriers_from_first_into_second_eV": {"electron": 1.514, "hole": -1.275}, "stack": {"principal_strains": [[0.0149, 0.0149], [-0.0143, -0.0143]], "spacing_A": 3.644, "rigid_binding_meV_per_A2": 16.2, "rise_of_second_sheet_by_the_dipole_eV": -0.305, "before_relaxing": {"symbols": ["S", "Hf", "Se", "S", "Hf", "Se", "S", "Hf", "Se", "S", "Hf", "Se", "S", "Hf", "Se", "S", "Hf", "Se", "S", "Hf", "Se", "S", "W", "Te", "S", "W", "Te", "S", "W", "Te", "S", "W", "Te", "S", "W", "Te", "S", "W", "Te", "S", "W", "Te", "S", "W", "Te", "S", "W", "Te"], "cell": [[9.906211, 0.0, 0.0], [4.953106, 8.57903, 0.0], [0.0, 0.0, 23.856012]], "positions": [[9.906211, 5.719353, 9.992775], [8.491038, 7.353454, 8.606879], [7.783452, 5.310828, 7.0], [3.537933, 4.493777, 9.992775], [12.028971, 6.127878, 8.606879], [11.321384, 4.085252, 7.0], [7.075865, 3.268202, 9.992775], [5.660692, 4.902303, 8.606879], [4.953106, 2.859677, 7.0], [10.613798, 2.042626, 9.992775], [9.198625, 3.676727, 8.606879], [8.491038, 1.634101, 7.0], [4.245519, 0.81705, 9.992775], [2.830346, 2.451151, 8.606879], [2.12276, 0.408525, 7.0], [12.736558, 8.170504, 9.992775], [6.368279, 1.225576, 8.606879], [10.613798, 7.761979, 7.0], [6.368279, 6.944929, 9.992775], [0.0, 0.0, 8.606879], [4.245519, 6.536403, 7.0], [5.263105, 4.936127, 16.856012], [3.612071, 5.889353, 15.380007], [5.263105, 4.936127, 13.484775], [8.565176, 4.936127, 16.856012], [6.914141, 5.889353, 15.380007], [8.565176, 4.936127, 13.484775], [11.867246, 4.936127, 16.856012], [10.216211, 5.889353, 15.380007], [11.867246, 4.936127, 13.484775], [3.61207, 2.076451, 16.856012], [1.961035, 3.029677, 15.380007], [3.61207, 2.076451, 13.484775], [6.91414, 2.076451, 16.856012], [5.263106, 3.029677, 15.380007], [6.91414, 2.076451, 13.484775], [10.216211, 2.076451, 16.856012], [8.565176, 3.029677, 15.380007], [10.216211, 2.076451, 13.484775], [6.914141, 7.795804, 16.856012], [0.31, 0.17, 15.380007], [6.914141, 7.795804, 13.484775], [10.216211, 7.795804, 16.856012], [3.61207, 0.17, 15.380007], [10.216211, 7.795804, 13.484775], [13.518281, 7.795804, 16.856012], [6.914141, 0.17, 15.380007], [13.518281, 7.795804, 13.484775]]}, "relaxed": {"symbols": ["S", "Hf", "Se", "S", "Hf", "Se", "S", "Hf", "Se", "S", "Hf", "Se", "S", "Hf", "Se", "S", "Hf", "Se", "S", "Hf", "Se", "S", "W", "Te", "S", "W", "Te", "S", "W", "Te", "S", "W", "Te", "S", "W", "Te", "S", "W", "Te", "S", "W", "Te", "S", "W", "Te", "S", "W", "Te"], "cell": [[9.906211, 0.0, 0.0], [4.953106, 8.57903, 0.0], [0.0, 0.0, 24.002634]], "positions": [[9.908288, 5.720262, 9.950072], [8.491544, 7.353601, 8.583553], [7.784692, 5.311218, 7.000229], [3.539342, 4.494756, 9.949141], [12.028432, 6.127642, 8.583135], [11.320974, 4.086625, 7.000396], [7.077736, 3.2693, 9.946369], [5.661117, 4.901922, 8.58143], [4.952775, 2.859275, 7.000134], [10.617882, 2.041063, 9.938323], [9.197776, 3.677398, 8.581771], [8.490701, 1.634268, 7.000374], [4.243056, 0.814858, 9.949276], [2.83088, 2.452083, 8.581167], [2.123466, 0.407246, 7.000286], [12.732204, 8.175087, 9.944081], [6.367234, 1.224532, 8.581862], [10.613052, 7.761124, 7.0], [6.364593, 6.940668, 9.945296], [0.000199, -0.00071, 8.579682], [4.244766, 6.536475, 7.000211], [5.263983, 4.935533, 16.999974], [3.612172, 5.887605, 15.508387], [5.264679, 4.936787, 13.587084], [8.565159, 4.93682, 16.999701], [6.914208, 5.890468, 15.507563], [8.562219, 4.93556, 13.586633], [11.866581, 4.936684, 16.999762], [10.215144, 5.889643, 15.505522], [11.865208, 4.936305, 13.586648], [3.612974, 2.076472, 17.000402], [1.960699, 3.031104, 15.510439], [3.610365, 2.080157, 13.588814], [6.913232, 2.074938, 17.000873], [5.263091, 3.030175, 15.507806], [6.913753, 2.072372, 13.590929], [10.21612, 2.077003, 17.002634], [8.56261, 3.030507, 15.510905], [10.212995, 2.077037, 13.600079], [6.916922, 7.795461, 17.001038], [0.310936, 0.169581, 15.5133], [6.916437, 7.800975, 13.592346], [10.216509, 7.794587, 16.998911], [3.614126, 0.171857, 15.507463], [10.217587, 7.795736, 13.584356], [13.518463, 7.793745, 17.00153], [6.914462, 0.168095, 15.508928], [13.52294, 7.793779, 13.594389]]}}, "notes_on_the_results": {"warnings": ["Whatever its alignment is said to be, the junction has next to no gap, by HSE06's or r²SCAN's edges or at the k-points of the strained stack. Electrons can then cross between the sheets, which the stack's coarse k-mesh counts badly, so the dipole, the barriers and the type of alignment are unreliable."]}, "run_times": ["r²SCAN+rVV10 relaxation of a free sheet in VASP, on 9×9 k-points (3 atoms): 1,118 s on 16 vCPUs (AMD EPYC).", "r²SCAN and HSE06 bands of a free sheet in VASP, on 12×12 k-points (3 atoms): 145 s on 16 vCPUs (Intel Xeon).", "r²SCAN bands of a free sheet with spin–orbit coupling in VASP, on 24×24 k-points (3 atoms): 318 s on 16 vCPUs (Intel Xeon).", "r²SCAN+rVV10 relaxation of a free sheet in VASP, on 10×10 k-points (3 atoms): 247 s on 16 vCPUs (Intel Xeon).", "r²SCAN and HSE06 bands of a free sheet in VASP, on 18×18 k-points (3 atoms): 421 s on 16 vCPUs (AMD EPYC).", "r²SCAN bands of a free sheet with spin–orbit coupling in VASP, on 36×36 k-points (3 atoms): 406 s on 16 vCPUs (Intel Xeon).", "r²SCAN+rVV10 search for the stack's spacing in VASP, on 3×3 k-points (48 atoms): 2,130 s on 16 vCPUs (Intel Xeon).", "r²SCAN+rVV10 relaxation of the stack in VASP, on 3×3 k-points (48 atoms): 2,346 s on 16 vCPUs (Intel Xeon).", "r²SCAN+rVV10 energy and dipole of the stack in VASP, on 3×3 k-points (48 atoms): 1,240 s on 16 vCPUs (AMD EPYC).", "r²SCAN+rVV10 energy and dipole of the stack's lower sheet in VASP, on 3×3 k-points (21 atoms): 555 s on 16 vCPUs (Intel Xeon).", "r²SCAN+rVV10 energy and dipole of the stack's upper sheet in VASP, on 3×3 k-points (27 atoms): 442 s on 16 vCPUs (AMD EPYC)."]}